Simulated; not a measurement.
{"formula": "La2AlP3", "space_group": "C2/c", "property": "relaxed structure and formation energy", "method": {"name": "r²SCAN", "program": "dft", "known_error": "On compounds other than oxides and halides in our tests, it missed measured formation enthalpies by 0.06 eV per atom and volumes by 1.6% on average. Its competing phases and elements may have used any of our builds. Put on one zero, their energies agreed within 0.13 meV per atom in nine of ten, but about one magnetic run in fifty ended in another state."}, "notes": ["A learned potential took the relaxation's first steps, and DFT finished it. No distortion of lower symmetry was looked for, except any that an order of spins or orbitals brings, so the crystal may be unstable against one.", "The hull is built from a list of measured and predicted phases of these elements, in the same method. Most of those were relaxed by a learned potential and then loosely by DFT, which in a few left the potential's cell as it was.", "A label such as La1 counts that element's sites, in the structure's order.", "The formation energy is relative to double hcp La, fcc Al and black P (measured enthalpies usually start from red P or else from white P, which lies higher).", "Our list of phases has no other structure of this formula, so none was compared."], "structure": {"cell": {"a": 6.441, "b": 12.911, "c": 14.133, "beta": 94.57}, "sites": [["La", "8f", 0.2312, 0.21, 0.342], ["La", "8f", 0.2459, 0.1008, 0.9276], ["Al", "8f", 0.2261, 0.4967, 0.8433], ["P", "4e", 0, 0.0167, 0.25], ["P", "4e", 0, 0.3964, 0.25], ["P", "8f", 0.1908, 0.3165, 0.8694], ["P", "8f", 0.2335, 0.1029, 0.5234]], "relaxed_in": "r²SCAN", "before_relaxation": {"source": "a calculated one from the Alexandria database", "space_group": "C2/c", "cell": {"a": 6.398, "b": 12.939, "c": 14.117, "beta": 94.7}, "sites": [["La", "8f", 0.2318, 0.2102, 0.3418], ["La", "8f", 0.2464, 0.1003, 0.9279], ["Al", "8f", 0.2245, 0.496, 0.8443], ["P", "4e", 0, 0.0194, 0.25], ["P", "4e", 0, 0.395, 0.25], ["P", "8f", 0.1939, 0.3151, 0.8698], ["P", "8f", 0.2346, 0.1034, 0.5225]]}}, "values": {"formation_energy_eV_per_atom": -1.369, "energy_above_hull_meV_per_atom": 95, "cohesive_energy_eV_per_atom": 4.97, "band_gap_eV": 0.87, "gap_is_direct": false, "least_direct_gap_eV": 1.1, "density_g_per_cm3": 4.51, "volume_Å3_per_atom": 24.41, "magnetic_order": "none", "dimensions_of_bonding": 3, "is_polar": false, "nearest_neighbours_Å": {"Al–P": 2.29, "La–P": 2.91}, "neighbours": {"La1": "7 P (6 at 2.91 to 3.13 and 1 at 3.55 Å), 2 Al at 3.76 and 3.79 Å and 1 La at 3.79 Å", "La2": "7 P at 2.92 to 3.37 Å", "Al": "4 P at 2.29 to 2.37 Å [AlP₄, with angles of 96 to 127°]", "P1": "2 Al at 2.29 Å (171° apart) and 4 La (2 at 3.13 and 2 at 3.24 Å)", "P2": "2 Al at 2.34 Å (108° apart) and 4 La (2 at 3.07 and 2 at 3.10 Å)", "P3": "1 Al at 2.37 Å and 5 La (4 at 2.92 to 3.09 and 1 at 3.55 Å)", "P4": "1 Al at 2.33 Å and 5 La at 2.91 to 3.37 Å"}, "shortest_distances_of_other_pairs_Å": {"La–Al": 3.46, "Al–Al": 3.77}, "lowest_mixture_of_other_formulas": [{"formula": "LaP", "space_group": "Fm-3m", "share_of_atoms": 0.667, "formation_energy_eV_per_atom": -1.823, "structure_is_from": "the Materials Project"}, {"formula": "AlP", "space_group": "F-43m", "share_of_atoms": 0.333, "formation_energy_eV_per_atom": -0.746, "structure_is_from": "the Materials Project"}], "energy_above_that_mixture_meV_per_atom": 95}, "notes_on_the_results": {"notes": ["Through its 7 P, La1 shares faces with 2 La, edges with 7 La and 3 Al, and corners with 5 La and 3 Al. Through its 7 P, La2 shares a face with 1 La, edges with 8 La and 4 Al, and corners with 7 La and 1 Al. Through its 4 P, Al shares edges with 7 La, and corners with 4 La and 2 Al (Al–P–Al 108 to 171°).", "No moments survive from a start with parallel spins.", "The band gap is indirect, from Γ to the zone-boundary point k = (0, 1, 0). The least direct gap lies at Γ. Here k is in the reciprocal axes of the conventional cell.", "At its size, the gap in r²SCAN is typically 20 to 40% too narrow, by our tests, and can be under half the real one."]}, "run_times": {"relaxation_and_ground_state": ["The learned potential PET-MAD, first guess at the structure, which DFT may not use (24 atoms): 25 s on 4 vCPUs (AMD EPYC).", "r²SCAN single point (24 atoms, 16 k-points, spin-polarised): 34 s on 4 vCPUs (AMD EPYC).", "r²SCAN single point, 2 runs (24 atoms): 13 s (96 k-points) and 15 s (75 k-points) on 16 vCPUs (AMD EPYC).", "r²SCAN relaxation (24 atoms, 30 k-points, 7 steps): 20 s on 16 vCPUs (AMD EPYC).", "r²SCAN single point with band energies, 2 runs (24 atoms, 40 k-points): 17 s (bands at 20 k-points) and 29 s (bands at 109 k-points) on 16 vCPUs (AMD EPYC).", "Together these used 29 vCPU-minutes."]}}